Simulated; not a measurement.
{"formula": "Ba2Ni4Ga3Ge", "space_group": "P-4m2", "property": "relaxed structure and formation energy", "method": {"name": "r²SCAN", "program": "dft", "known_error": "On alloys and other crystals with few anions or none in our tests, it missed measured formation enthalpies by 0.05 eV per atom and volumes by 1.5% on average. Its competing phases and elements may have used any of our builds. Put on one zero, their energies agreed within 0.13 meV per atom in nine of ten, but about one magnetic run in fifty ended in another state."}, "notes": ["The hull is built from a list of measured and predicted phases of these elements, in the same method. Most of those were relaxed by a learned potential and then loosely by DFT, which in a few left the potential's cell as it was.", "In our tests the cohesive energies of 22 transition metals missed by 0.4 eV per atom on average, and a compound carries its elements' errors in proportion.", "The states at the Fermi level are averaged over about 0.1 eV.", "A label such as Ni1 counts that element's sites, in the structure's order.", "Our list of phases has no other structure of this formula, so none was compared."], "structure": {"cell": {"a": 4.248, "c": 11.074}, "sites": [["Ba", "2g", 0, 0.5, 0.2495], ["Ni", "1a", 0, 0, 0], ["Ni", "1b", 0.5, 0.5, 0], ["Ni", "2g", 0, 0.5, 0.5995], ["Ga", "1c", 0.5, 0.5, 0.5], ["Ga", "2g", 0, 0.5, 0.9049], ["Ge", "1d", 0, 0, 0.5]], "relaxed_in": "r²SCAN", "before_relaxation": {"source": "a guess, made by putting other elements into a known structure and scaling its cell", "space_group": "P-4m2", "cell": {"a": 4.396, "c": 9.81}, "sites": [["Ba", "2g", 0, 0.5, 0.2473], ["Ni", "1a", 0, 0, 0], ["Ni", "1b", 0.5, 0.5, 0], ["Ni", "2g", 0, 0.5, 0.6233], ["Ga", "1c", 0.5, 0.5, 0.5], ["Ga", "2g", 0, 0.5, 0.8765], ["Ge", "1d", 0, 0, 0.5]]}}, "values": {"formation_energy_eV_per_atom": -0.311, "energy_above_hull_meV_per_atom": 156, "cohesive_energy_eV_per_atom": 3.82, "band_gap_eV": 0.0, "states_at_fermi_level_per_eV_per_atom": 0.65, "unenhanced_sommerfeld_coefficient_mJ_per_K2_per_mol_of_atoms": 1.53, "density_g_per_cm3": 6.58, "volume_Å3_per_atom": 19.98, "magnetic_order": "none", "dimensions_of_bonding": 3, "is_polar": false, "nearest_neighbours_Å": {"Ni–Ga": 2.37, "Ni–Ge": 2.39, "Ba–Ni": 3.44}, "neighbours": {"Ba": "8 Ni (4 at 3.44 and 4 at 3.49 Å), 6 Ga (4 at 3.46 and 2 at 3.49 Å) and 2 Ge at 3.49 Å", "Ni1 and Ni2": "4 Ga at 2.37 Å, 4 Ni at 3.00 Å and 4 Ba at 3.49 Å", "Ni3": "2 Ga at 2.39 Å, 2 Ge at 2.39 Å and 4 Ba at 3.44 Å [1 more Ga at 3.38 Å]", "Ga1": "4 Ni at 2.39 Å, 4 Ge at 3.00 Å and 4 Ba at 3.49 Å", "Ga2": "4 Ni at 2.37 Å and 4 Ba at 3.46 Å [1 more Ni at 3.38 Å]", "Ge": "4 Ni at 2.39 Å, 4 Ga at 3.00 Å and 4 Ba at 3.49 Å"}, "shortest_distances_of_other_pairs_Å": {"Ga–Ga": 3.67}, "lowest_mixture_of_other_formulas": [{"formula": "Ni5Ga3", "space_group": "Cmmm", "share_of_atoms": 0.4, "formation_energy_eV_per_atom": -0.359, "structure_is_from": "the Materials Project"}, {"formula": "BaNi2Ga3", "space_group": "Cmcm", "share_of_atoms": 0.3, "formation_energy_eV_per_atom": -0.483, "structure_is_by_analogy": true}, {"formula": "Ba2Ge", "space_group": "Pnma", "share_of_atoms": 0.15, "formation_energy_eV_per_atom": -0.64, "structure_is_from": "the Materials Project"}, {"formula": "BaNiGe", "space_group": "Pnma", "share_of_atoms": 0.15, "formation_energy_eV_per_atom": -0.548}], "energy_above_that_mixture_meV_per_atom": 156}, "notes_on_the_results": {"notes": ["DFT reaches this structure both by itself and after a learned potential has taken the relaxation's first steps. No distortion of lower symmetry was looked for, except any that an order of spins or orbitals brings, so the crystal may be unstable against one.", "The formation energy is relative to bcc Ba, ferromagnetic fcc Ni, α-Ga and diamond Ge.", "No lower state came from starting with parallel or opposed spins."]}, "run_times": {"relaxation_and_ground_state": ["The learned potential PET-OMat, first guess at the structure, which DFT may not use (10 atoms): 12 s on 4 vCPUs (AMD EPYC).", "r²SCAN single point, 10 runs (10 atoms): from 16 s (216 k-points, light settings) to 33 s (432 k-points) on 4 vCPUs (AMD EPYC), summing to 4.1 min.", "r²SCAN single point, 3 runs (20 atoms, spin-polarised, light settings): from 28 s (108 k-points) to 40 s (128 k-points) on 16 vCPUs (AMD EPYC), summing to 97 s.", "r²SCAN relaxation, 3 runs (10 atoms): from 21 s (100 k-points, 4 steps) to 48 s (196 k-points, 7 steps) on 4 vCPUs (AMD EPYC), summing to 1.8 min.", "r²SCAN relaxation, 2 runs (10 atoms): 8 s (196 k-points, 2 steps) and 20 s (432 k-points, 5 steps) on 16 vCPUs (AMD EPYC).", "r²SCAN single point with band energies (10 atoms, 256 k-points, bands at 121 k-points): 19 s on 16 vCPUs (AMD EPYC).", "Together these used 63 vCPU-minutes."]}}